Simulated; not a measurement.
{"formula": "AgCu3O4", "space_group": "P4_2/m", "property": "electronic permittivity and Born charges", "method": {"name": "HSE06 perturbation theory, with the ions held, on the structure from r²SCAN, in its magnetic order and averaged over that order's domains", "program": "dft", "known_error": "In our tests of HSE06 on 15 magnetic insulators, beside four in which it gave no value or didn't finish, the electronic permittivity was typically 6% from the measured one, and no crystal's mean error was much over 10%, except in two compounds of Eu, whose values were 20 and 51% too high."}, "notes": ["The indices and the reflectance, at normal incidence, hold well below the gap and above the vibrations, and the polarisability is by Clausius and Mossotti's relation. A single permittivity is a mean over directions, and the single index and the reflectance follow from the mean electronic permittivity. The principal indices are listed lowest first, and the birefringence is their spread.", "Tensors have x along a and y in the plane of a and b, and a Born tensor is that of the atom at its site's listed position, with a row for each direction of the field. An element's sites are numbered in the structure's order.", "The structure's stability wasn't tested in HSE06.", "The remaining notes are on the crystal's structure and ground state.", "r²SCAN binds monovalent Cu in oxides too weakly against divalent Cu and the metal, by about 0.1 eV for each Cu atom in our test against measurement. So it makes Cu₂O unstable against CuO and Cu, though the real one is stable.", "r²SCAN can choose the wrong magnetic order, or give one to a crystal that really has none."], "caution": "Some of these results are doubtful; see the notes after them.", "structure": {"cell": {"a": 5.78, "c": 5.369}, "sites": [["Ag", "2e", 0, 0, 0.25], ["Cu", "2c", 0, 0.5, 0], ["Cu", "4j", 0.4323, 0.2687, 0], ["O", "8k", 0.1904, 0.3613, 0.2334]], "relaxed_in": "r²SCAN", "starting_structure": "a calculated one, made by putting other elements into a structure from the Materials Project or the Crystallography Open Database and relaxing it with the learned potential PET-OMat"}, "values": {"electronic_permittivity": 6.74, "refractive_index": 2.6, "principal_refractive_indices": [2.545, 2.545, 2.694], "birefringence": 0.149, "reflectance_below_the_gap": 0.197, "electronic_polarisability_Å3_per_formula_unit": 14.1, "electronic_permittivity_tensor": [[6.48, 0, 0], [0, 6.48, 0], [0, 0, 7.26]], "born_charges_e": [{"site": "Ag", "mean": 1.38, "tensor": [[1.65, -0.18, 0], [0.18, 1.65, 0], [0, 0, 0.84]]}, {"site": "Cu1", "mean": 1.66, "tensor": [[2.0, -0.85, 0], [-0.58, 0.94, 0], [0, 0, 2.03]]}, {"site": "Cu2", "mean": 1.96, "tensor": [[2.25, -0.62, 0], [-1.02, 1.33, 0], [0, 0, 2.3]]}, {"site": "O", "mean": -1.74, "tensor": [[-1.72, 0.08, -0.54], [0.12, -1.63, 0], [-0.44, 0.02, -1.87]]}]}, "ground_state": {"method": "r²SCAN", "program": "dft", "energy_above_hull_meV_per_atom": 35, "magnetic_order": "antiferromagnetic"}, "notes_on_the_results": {"notes": ["Where the gap without exact exchange is narrow or closed, as it is here, HSE06's electronic permittivity can be far off.", "The remaining notes are on the crystal's structure and ground state.", "Against the structure on which the magnetic orders were first compared, the lowest one's relaxation shifts atoms by up to 0.09 Å.", "Without a U, the gap in r²SCAN of a compound with moments on an open d shell can be several times too narrow."]}, "run_times": {"this_property": ["HSE06 single point (32 atoms, 24 k-points, spin-polarised): 65 s on 16 vCPUs (AMD EPYC).", "HSE06 DFPT permittivity and Born charges with their ground state (32 atoms, 24 k-points, further k-points of its own for the field's response, spin-polarised): 19 min on 32 vCPUs (AMD EPYC).", "Together these used 11 vCPU-hours."]}}